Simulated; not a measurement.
{"formula": "YAg2Sn3Se6", "space_group": "C2/m", "property": "Mössbauer parameters", "of": {"nucleus": "119Sn"}, "method": {"name": "r²SCAN+rVV10", "program": "dft", "known_error": "In our tests its isomer shifts missed 27 measured ones by 0.12 mm/s on average, and its splittings were typically a quarter off, and too large for tin(II)."}, "notes": ["The parameters are for atoms at rest. Velocities are for the γ ray of 23.87 keV. The splitting has the sign of eQVzz, for the excited level's tabulated quadrupole moment Q of −132 mb (Stone, IAEA, INDC(NDS)-0833, 2021). A site's number counts its element's sites in the structure's order.", "The isomer shift is against CaSnO₃ or SnO₂, from the density at the nucleus by a straight line that is fitted to the measured shifts of 27 sites. How well it ranks similar crystals hasn't been tested.", "Spin–orbit coupling is left out, which can move the gradients at and beside Sn. In our tests it moved some heavy elements' by next to nothing, and Bi's in Bi₂Se₃ by over half."], "structure": {"cell": {"a": 7.054, "b": 12.281, "c": 7.205, "beta": 108.93}, "sites": [["Ag", "4g", 0, 0.3301, 0], ["Y", "2a", 0, 0, 0], ["Sn", "2d", 0, 0.5, 0.5], ["Sn", "4h", 0, 0.1628, 0.5], ["Se", "4i", 0.2481, 0, 0.7544], ["Se", "8j", 0.2465, 0.1642, 0.2379]], "relaxed_in": "r²SCAN+rVV10", "starting_structure": "a calculated one from the Alexandria database"}, "values": {"sites": {"Sn1": {"isomer_shift_mm_per_s": 3.56, "quadrupole_splitting_mm_per_s": -0.55, "Vzz_1e21_V_per_m2": 6.64, "asymmetry": 0.14, "Vzz_axis": "towards a neighbouring Se"}, "Sn2": {"isomer_shift_mm_per_s": 3.59, "quadrupole_splitting_mm_per_s": 0.18, "Vzz_1e21_V_per_m2": -2.13, "asymmetry": 0.34, "Vzz_axis": "towards a neighbouring Se"}}, "mean_isomer_shift_mm_per_s": 3.58}, "ground_state": {"method": "r²SCAN+rVV10", "program": "dft", "energy_above_hull_meV_per_atom": 60, "magnetic_order": "none"}, "notes_on_the_results": {"notes": ["By Löwdin's projections, Sn1's valence shell holds 1.84 s and 1.74 p electrons, of which the p orbital along the axis of Vzz holds 0.54 electrons, and the two across it 0.60 each on average; Sn2's valence shell holds 1.85 s and 1.74 p electrons, of which the p orbital along the axis of Vzz holds 0.59 electrons, and the two across it 0.57 each on average. These counts move charge from anions to cations, so they compare only between sites with like neighbours, and to about 0.03 electron. In our tests an imbalance of under 0.2 electron followed the gradient poorly. In a few test crystals an s electron was worth about +3.6 mm/s of shift, and a p electron −0.4.", "The remaining notes are on the crystal's structure and ground state.", "The ground state's Fermi level lies about 0.7 eV below a gap of about 0.4 eV, with 1 hole between them for every 12 atoms."]}, "run_times": {"this_property": ["r²SCAN+rVV10 single point with electric field gradients, 2 runs (12 atoms): 16 s (288 k-points) and 26 s (9×9×9 k-mesh) on 16 vCPUs (AMD EPYC).", "r²SCAN+rVV10 single point (12 atoms, 288 k-points): 24 s on 16 vCPUs (AMD EPYC).", "Together these used 18 vCPU-minutes."]}}